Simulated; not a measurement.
{"fragment": "SiH2I", "formula": "SiH2I", "covered_by": "Si*, 16 in the cell, or 13.7 a nm²", "face": "CoSi(100)", "about": "Part of a network of reactions for the thermal atomic layer deposition of CoSi on itself. The slab was cut from the crystal at rev-vdW-DF2's lattice (a = 4.419 Å), and is 7.5 Å thick, with its lowest 50% of atoms held and Co and Si outermost. In rev-vdW-DF2 it had the lowest surface energy, by only 1 to 3%, of 29 endings of 6 low-index faces that aren't polar, each in its smallest cell, at chemical potentials midway between those of the film's equilibria with its two neighbouring solids. In rev-vdW-DF2's tests of this slab with Cl, CO and an adatom, a finer k-mesh than the energies' moved an energy of adsorption by up to 0.008 eV (0.5%), a wider cell (where the site was the same) by 0.005 eV (0.3%), and more held layers by 0.01 eV (0.7%), where the percentages are of those energies' mean size. The clean slab has no moment in rev-vdW-DF2, but r²SCAN+rVV10 has a magnetic state that is 20 meV an atom lower, which isn't used.", "method": "Plane-wave PAW DFT in our DFT code. rev-vdW-DF2 made the structures and vibrations, from starts that learned potentials proposed, and r²SCAN+rVV10, optB88-vdW and RPBE are single points on those structures. optB88-vdW is close kin to rev-vdW-DF2, so their agreement shows little. RPBE has no dispersion, so it binds large fragments too weakly, to the slab and to each other. A star marks what is adsorbed. Energies are electronic, with no zero-point energy unless they say so. PET-MAD ran with D3 dispersion. The slab is Co48Si48, with its lowest 48 atoms held, in a cell of 1.17 nm² by 27.5 Å, with a dipole correction. Its k-mesh is 2×2 shifted for structures and 3×3 for energies, which are extrapolated from a Gaussian smearing of 0.2 eV. Each energy had a search for lower electronic states. rev-vdW-DF2's also tested for a magnet, and the other methods have spin only where it found one. In a bond or a structure the slab's atoms are marked (s) and the layer's (l), and z is from the slab's highest atom under the layer alone. Atoms count as bonded within 1.22 times the sum of their covalent radii plus 0.1 Å, and hollows of different stacking aren't told apart. Wavenumbers are with the slab held still, so by the reduced mass the stretch of a bond to one of its atoms is too low, by up to about half where that atom is much the lighter. The layer is held still too, so the stretch of a heavy atom's bond to one of its light atoms can be several times too low. The layer serves as the surface. Its atoms stay near their places in the lowest arrangement found in which all touch the slab, and none of the slab's moves by over about 1.8 Å. Each energy is taken against that layer alone. Whatever the equation names is added to the whole layer. Whether such a layer would form, or last at a process's temperature, isn't tested here.", "the_layer_alone_in_rev-vdW-DF2": {"copies_by_their_bonds": {"Si to 1 Co and 1 Si": 6, "Si to 2 Co and 1 Si": 3, "Si to 1 Co": 2, "Si to 2 Co and 2 Si": 2, "Si to 1 Si": 2, "Si to 2 Co and 3 Si": 1}, "contacts_of_bonding_length_between_copies": {"Si–Si": 22}}, "known_errors": ["Against 9 binding energies of H, O and small molecules on Ru, Rh and Ir, derived from measurements, the mean absolute error was 0.33 eV (29% of the mean size) in rev-vdW-DF2, 0.49 (43%) in r²SCAN+rVV10, 0.33 (29%) in optB88-vdW and 0.29 (25%) in RPBE. In rev-vdW-DF2, all of them were too strong. RPBE's error is mostly that of NH₃ and two alkanes, which it binds too weakly or not at all. In rev-vdW-DF2, 7 differences between them of over 0.2 eV (0.61 on average) were 25% off, and 100% had the right sign. So rev-vdW-DF2 missed our pass mark (0.2 eV and 25%, with differences under 50% off and 85% right in sign). Trends between faces are barely tested. No measured case had a halogen, a precursor or a large ligand, or was on Mo or a compound.", "That check is of clean faces. Among spectators only two values were checked, water's binding among O on Ru and CO's barrier to burning among O on Rh (with 0.44 of a layer, against the measured 0.5), and the mean absolute error was 0.18 eV (20% of the mean size) in rev-vdW-DF2, 0.33 (37%) in r²SCAN+rVV10, 0.18 (21%) in optB88-vdW and 0.27 (30%) in RPBE. These are too few for a pass.", "A lower arrangement may exist. A fragment that is no step's reactant has seldom had such a start.", "Of 161 random states and tops on covered faces, a search twice as long from another seed found one lower by over 0.1 eV for 29 (18%), by 1.12 eV at most, and only a higher one for 25. It found one for 1 of the 2 that had none.", "In 14 random cases with no spin in the narrower cells, VASP's r²SCAN+rVV10 gave the saddles' heights over their two ends within 0.008 eV of this program's on average (1.0% of their mean size), and 0.04 eV at worst."], "search": "The learned potential PET-MAD relaxed 40 starts, and then 16 changes to the lowest. Another learned potential relaxed the lowest again, with more starts. DFT relaxed 5 of the proposed structures.", "reaction": "SiH4(g) + HI(g) → SiH2I* + 1.5 H2(g)", "its_energy_eV": {"covered": {"rev-vdW-DF2": -1.62, "r²SCAN+rVV10": -1.67, "optB88-vdW": -1.72, "RPBE": -1.17, "range": "0.55 eV, 36% of their mean size (0.10 eV without RPBE)", "signs": "agree"}, "clean": {"rev-vdW-DF2": -2.73, "r²SCAN+rVV10": -3.03, "optB88-vdW": -2.54, "RPBE": -1.78}}, "rise_from_the_clean_face_eV": {"rev-vdW-DF2": 1.11, "r²SCAN+rVV10": 1.35, "optB88-vdW": 0.82, "RPBE": 0.61, "range": "0.74 eV, 76% of their mean size (0.53 eV without RPBE)", "signs": "agree"}, "in_rev-vdW-DF2": {"bonded": "Si to 1 Si", "bonded_on_the_clean_face": "Si to 2 Co and 2 Si; H to 1 Co; I to 1 Co and 1 Si", "bonds_to_the_slab_Å": {"Si1–Si(l)": [2.35]}, "own_bonds_Å": {"Si1–H2": 1.49, "Si1–H3": 1.49, "Si1–I4": 2.49}, "bader_charge_e": -0.07, "bader_charges_e": {"Si1": 1.71, "H2": -0.63, "H3": -0.63, "I4": -0.52}, "work_function_eV": {"the_layer_alone": 4.54, "with_it": 4.65}, "wavenumbers_cm-1": "15 18 59 62 284 334 430 596 698 895 2137 2157", "structure_Å": "Si1 0.00 0.00 5.06; H2 -1.04 0.79 5.79; H3 0.09 -1.37 5.64; I4 2.19 1.12 5.46; Si(l) -0.20 0.08 2.73"}, "run_times": ["a search for a fragment's layers with the learned potential PET-MAD (120 atoms): 4,148 s on 16 vCPUs (AMD EPYC).", "anneals by molecular dynamics, and relaxations with a learned potential, and not DFT (112 atoms): 157 s on one shared H100.", "relaxations with a learned potential, and not DFT, 2 runs (112 to 116 atoms): 2 to 6 s each on one shared H100.", "rev-vdW-DF2 relaxation of a slab in our DFT code, 10 runs (112 to 116 atoms): 84 to 276 s each on 16 vCPUs (AMD EPYC, Intel Xeon).", "rev-vdW-DF2 single point on a slab in our DFT code, with a search for lower electronic states, 4 runs (112 to 116 atoms): 28 to 1,316 s each on 16 vCPUs (AMD EPYC, Intel Xeon).", "a search for a fragment's poses with the learned potential PET-MAD (116 atoms): 197 s on 16 vCPUs (AMD EPYC).", "r²SCAN+rVV10 single point on a slab in our DFT code, with a search for lower electronic states, 2 runs (112 to 116 atoms): 271 to 293 s each on 16 vCPUs (Intel Xeon).", "optB88-vdW single point on a slab in our DFT code, with a search for lower electronic states, 2 runs (112 to 116 atoms): 52 to 62 s each on 16 vCPUs (AMD EPYC).", "RPBE single point on a slab in our DFT code, with a search for lower electronic states, 2 runs (112 to 116 atoms): 97 to 158 s each on 16 vCPUs (AMD EPYC, Intel Xeon).", "rev-vdW-DF2 force constants of an adsorbate by finite differences in our DFT code (116 atoms): 541 s on 16 vCPUs (Intel Xeon)."]}